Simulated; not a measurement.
{"formula": "AcTeF", "space_group": "P-6m2", "property": "refractive index and optical absorption", "method": {"name": "r²SCAN with spin–orbit coupling, by independent particles, with the shift that would give HSE06's gap without the coupling, and without excitons, local fields or phonons", "program": "dft", "known_error": "In our tests it missed 15 measured gaps of compounds of Tl, Pb or Bi by 0.4 eV on average, mostly too low, and eight refractive indices were 4% too high."}, "notes": ["Each transition is smeared by 0.1 eV, which limits how well an onset is placed.", "The onsets share the error of HSE06's gap. In our tests on 150 semiconductors to which it gave 1 to 4 eV, HSE06 missed the measured gap by 0.3 eV on average, and was up to about 1 eV too narrow in ionic ones.", "The remaining notes are on the crystal's structure and ground state.", "The gap in r²SCAN+rVV10 is typically 20 to 30% too narrow, by our tests.", "With spin–orbit coupling a gap in r²SCAN+rVV10 is usually too narrow, so it needn't be nearer the real one than the gap without."], "caution": "Some of these results are doubtful; see the notes after them.", "structure": {"cell": {"a": 4.429, "c": 4.65}, "sites": [["Ac", "1a", 0, 0, 0], ["Te", "1d", "1/3", "2/3", 0.5], ["F", "1e", "2/3", "1/3", 0]], "relaxed_in": "r²SCAN+rVV10", "starting_structure": "a calculated one from the Alexandria database"}, "values": {"refractive_index_at_long_wavelengths": 2.45, "electronic_permittivity": 6.02, "refractive_index_at_589_nm": 2.62, "refractive_index_at_589_nm_by_polarisation": {"across c": 2.56, "along c": 2.75}, "birefringence_at_long_wavelengths": 0.163, "birefringence_at_589_nm": 0.195, "abbe_number": null, "onset_of_direct_absorption_at_1_per_μm_eV": 1.7, "onset_above_band_gap_eV": 0.23, "onset_of_direct_absorption_at_10_per_μm_eV": 3.13, "direct_absorption_at_589_nm_per_μm": 2.3, "efficiency_of_an_ideal_solar_cell_0.5_μm_thick_by_direct_absorption_percent": 24.5}, "ground_state": {"method": "r²SCAN+rVV10", "program": "dft", "energy_above_hull_meV_per_atom": 0, "magnetic_order": "none"}, "notes_on_the_results": {"notes": ["Every transition is moved up by 0.29 eV, which without the coupling would make the least direct gap 1.76 eV, as in HSE06. The coupling narrows r²SCAN's least direct gap by 0.29 eV, to 1.17 eV, which the shift makes 1.46 eV. It narrows r²SCAN's band gap by 0.29 eV, and the same change turns the 1.76 eV in HSE06 into 1.46 eV.", "Some polarisation reaches 1 per μm at 1.65 eV, and at 1.77 eV all of them do, a spread of 0.13 eV. By axis, it is first reached at 1.65 eV across c and 1.77 eV along c.", "Up to 8 eV, the mean ε₂, smoothed by 0.1 eV, has a peak of 11 at 6.0 eV.", "Light of 589 nm lies above the direct gap, so the index there is the real part of a complex one, which we haven't tested and which can change fast with the wavelength. The mean index rises by 0.0753 from 656 to 486 nm, for an Abbe number of 21.5, which doesn't count, since the crystal absorbs at or near those wavelengths.", "Sunlight (AM1.5G) offers 30.3 mA/cm² above the band gap of 1.46 eV, of which a film 500 nm thick on a mirror, with no reflection at its front, absorbs 23.0. With only the radiative loss of a perfect absorber with that gap, a film's efficiency would be 24.5%.", "Without the coupling, by the same functional and shift, absorption would reach 1 per μm at 1.88 eV, which is 0.12 eV above its band gap of 1.76 eV; the spread between polarisations would be 0.43 eV; at 589 nm the absorption would be 1.7 per μm and the index 2.65; a film's efficiency would be 22.8%."]}, "run_times": {"this_property": ["r²SCAN single point, 2 runs (3 atoms): 5 s (5×5×5 k-mesh) and 13 s (648 k-points) on 4 vCPUs (Intel Xeon).", "r²SCAN single point with band energies, 2 runs (3 atoms, 5×5×5 k-mesh): 6 s (bands at 3 k-points) and 12 s (bands at 88 k-points) on 4 vCPUs (Intel Xeon).", "HSE06 single point (3 atoms, 6×6×6 k-mesh): 9 s on 16 vCPUs (Intel Xeon).", "r²SCAN+SOC single point with band energies (3 atoms, 5×5×5 k-mesh, with a search for the band edges over many further k-points): 39 s on 4 vCPUs (Intel Xeon).", "r²SCAN+SOC single point with independent-particle optics (3 atoms, 294 k-points, 63,504-point k-mesh for the optics, 56 empty bands): 11 min on 32 vCPUs (Intel Xeon).", "r²SCAN single point with independent-particle optics (3 atoms, 294 k-points, 63,504-point k-mesh for the optics, 28 empty bands): 5.1 min on 16 vCPUs (Intel Xeon).", "r²SCAN single point with independent-particle optics (3 atoms, 294 k-points, 28 empty bands, k·p interpolation between the k-points): 1.9 min on 4 vCPUs (Intel Xeon).", "Together these used 7.4 vCPU-hours."]}}